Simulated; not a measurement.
{"formula": "Li4SrN2", "space_group": "I4_1/amd", "property": "Seebeck coefficient against doping and temperature", "of": {"carriers": "holes"}, "method": {"name": "Boltzmann equation at a constant relaxation time, on r²SCAN's bands with spin–orbit coupling", "program": "The DFT code and BoltzTraP2 26.3.1", "known_error": "In our only tests with gaps over 1 eV in r²SCAN, on three oxides and TiCoSb, whose gaps reach 2.2 eV, it fell short of all 14 measured coefficients, typically by a third. Our checks add no k-points between the lines that a note describes, so a value can occasionally be off by several times what they show, above all where many bands cross near an edge, as in a supercell."}, "notes": ["Each mass is that of one parabolic band with as many holes and the same conductivity or Seebeck coefficient.", "While one sign of carrier conducts, the coefficient depends on how the relaxation time changes with energy, and not on its length. The second set of values has scattering in proportion to the density of states, which in doped crystals missed measurements by more, nearly always falling short, and sometimes had the wrong sign.", "Doping only moves the Fermi level in the static crystal's bands, which is crude at 10²¹ per cm³. Phonon drag and polarons are left out, and whether the crystal can be so doped or so heated isn't calculated.", "The remaining notes are on the crystal's structure and ground state.", "The gap in r²SCAN is typically 20 to 30% too narrow, by our tests."], "caution": "Some of these results are doubtful; see the notes after them.", "values": {"net_doping_per_cm3": [1e+18, 1e+19, 1e+20, 1e+21], "seebeck_coefficient_microvolt_per_K": {"300 K": [700, 501, 303, 113], "600 K": [780, 581, 384, 193], "900 K": [732, 634, 437, 244]}, "seebeck_coefficient_with_scattering_by_density_of_states_microvolt_per_K": {"300 K": [683, 484, 285, 83], "600 K": [737, 539, 340, 142], "900 K": [-596, 523, 388, 193]}, "seebeck_coefficient_by_axis_microvolt_per_K": {"a": {"300 K": [699, 500, 302, 111], "600 K": [772, 573, 376, 183], "900 K": [752, 621, 423, 228]}, "c": {"300 K": [1025, 826, 627, 416], "600 K": [null, null, null, null], "900 K": [null, null, null, null]}}, "conductivity_over_relaxation_time_1e18_per_ohm_m_s": {"300 K": [0.0061, 0.061, 0.6, 5.4], "600 K": [0.0043, 0.043, 0.43, 3.8], "900 K": [0.0032, 0.031, 0.3, 2.8]}, "conductivity_over_relaxation_time_by_axis_1e18_per_ohm_m_s": {"a": {"300 K": [0.0091, 0.091, 0.9, 8.1], "600 K": [0.0062, 0.062, 0.62, 5.4], "900 K": [0.0044, 0.042, 0.42, 3.8]}, "c": {"300 K": [5.7e-05, 0.00057, 0.0062, 0.13], "600 K": [null, null, null, null], "900 K": [null, null, null, null]}}, "undoped_seebeck_coefficient_microvolt_per_K": {"900 K": -689}, "undoped_seebeck_coefficient_with_scattering_by_density_of_states_microvolt_per_K": {"900 K": -694}, "undoped_seebeck_coefficient_by_axis_microvolt_per_K": {"a": {"900 K": -660}, "c": {"900 K": -736}}, "undoped_conductivity_over_relaxation_time_1e18_per_ohm_m_s": {"900 K": 0.0039}, "undoped_conductivity_over_relaxation_time_by_axis_1e18_per_ohm_m_s": {"a": {"900 K": 0.0036}, "c": {"900 K": 0.0045}}, "undoped_carriers_of_each_sign_per_cm3": {"900 K": 4.7e+16}, "fermi_level_below_the_valence_band_top_eV": {"300 K": [-0.16, -0.1, -0.04, 0.04], "600 K": [-0.37, -0.25, -0.13, 0.0], "900 K": [-0.61, -0.43, -0.25, -0.06]}, "conductivity_mass_in_electron_masses": {"300 K": [4.6, 4.6, 4.7, 5.2], "600 K": [6.5, 6.6, 6.6, 7.4], "900 K": [9.2, 9.2, 9.3, 10]}, "seebeck_mass_in_electron_masses": {"300 K": [4.9, 4.9, 4.8, 4.2], "600 K": [4.6, 4.6, 4.6, 4.5], "900 K": [4.6, 4.6, 4.6, 4.6]}, "highest_power_factor_over_relaxation_time_1e10_W_per_m_K2_s": {"300 K": 8.1, "600 K": 14, "900 K": 17}, "doping_at_that_power_factor_per_cm3": {"300 K": 5e+20, "600 K": 1e+21, "900 K": 1e+21}, "seebeck_coefficient_at_that_power_factor_microvolt_per_K": {"300 K": 173, "600 K": 193, "900 K": 244}, "gap_of_these_bands_eV": 1.33}, "structure": {"origin_choice": 2, "cell": {"a": 3.797, "c": 26.859}, "sites": [["Li", "8e", 0, 0.25, 0.3029], ["Li", "8e", 0, 0.25, 0.7711], ["Sr", "4a", 0, 0.75, 0.125], ["N", "8e", 0, 0.25, 0.0567]], "relaxed_in": "r²SCAN", "starting_structure": "a calculated one from the Materials Project"}, "ground_state": {"method": "r²SCAN", "program": "dft", "energy_above_hull_meV_per_atom": 0, "magnetic_order": "none"}, "notes_on_the_results": {"notes": ["The undoped crystal's own electrons and holes change the coefficient by 10 μV/K or more up to 10¹⁸ per cm³ at 900 K, and the second set's often at heavier doping and lower temperature too. Those values hang on the gap, and on giving electrons and holes the same relaxation time. r²SCAN usually makes a gap too narrow. HSE06 gives these bands a gap of 1.83 eV.", "The bands have a gap of 1.33 eV, against a gap of 1.33 eV without spin–orbit coupling.", "The sums count the calculated bands' states within 1.2 eV of the band edges, with BoltzTraP2's limit on the Fermi function's argument (fd._FD_XMAX) set to 60. For the second set, our script finds the mean squared velocity at each energy in bins of 0.005 meV, on up to eight randomly shifted k-meshes.", "BoltzTraP2 interpolated the bands from 355 k-points that symmetry leaves distinct, and misses further points near the edges by about 1 meV. The crystal's lattice planes lie up to 13.4 Å apart, so each k-point near a band edge was put on a line of 16 across the zone, at right angles to those planes. As a check, the sums were repeated with lines of half as many, and with a Fourier series that is smoother from one line to the next, each time with other random shifts. That changes the given tables of Seebeck coefficients and conductivities by 5% or less, with a coefficient's size taken as at least 86 μV/K and at most 500. Any that it changes by over 5%, or doesn't give, is null, as is an axis's coefficient wherever its conductivity is. So is any mass or power factor that rests on one, or itself changes by over 10%, or whose best doping isn't settled.", "The undoped values hang on the gap, and the coefficient above all on the assumption that electrons and holes have the same relaxation time. At 900 K they hold only for a perfect crystal, since a real one's defects can outnumber so few carriers. At 300 and 600 K so few carriers cross the gap that they aren't given.", "The values without an axis are for grains of all orientations side by side. It can conduct under 5% as well along c as it does at best, so the coefficient there is of little use, and a few carriers of the other sign can set it.", "The highest power factor is sought among the dopings of 10¹⁷ to 10²¹ per cm³ that give the coefficient the carriers' own sign, and leave the Fermi level within 0.5 eV of the gap. At 600 and 900 K it is still rising at one of those limits."]}, "run_times": {"this_property": ["r²SCAN+SOC single point with band energies, 3 runs (14 atoms, 49 k-points): from 8 s (bands at 16 k-points) to 29 s (bands at 75 k-points) on 16 vCPUs (Intel Xeon), summing to 49 s.", "r²SCAN+SOC single point with band energies, 2 runs (14 atoms, 49 k-points, bands at 140 k-points): 74 to 88 s each on 4 vCPUs (Intel Xeon).", "BoltzTraP2, band interpolation and Boltzmann transport, 3 runs (14 atoms, 14 bands): from 16 s (195 irreducible k-points) to 28 s (355 irreducible k-points) on 4 vCPUs (AMD EPYC), summing to 67 s.", "Together these used 28 vCPU-minutes."]}}